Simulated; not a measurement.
{"formula": "MnAu14Al", "space_group": "P4/mmm", "property": "magnetic ground state among collinear orders", "method": {"name": "r²SCAN", "program": "dft", "known_error": "On metals of V to Ni other than oxides and halides in our tests, it told rightly whether a magnet has a net moment or is an antiferromagnet in 82 of 96, made strong magnets' net moments 14% too large on average, and gave moments to 13 of 22 that have no magnetic order. Its competing phases and elements may have used any of our builds. Put on one zero, their energies agreed within 0.13 meV per atom in nine of ten, but about one magnetic run in fifty ended in another state."}, "notes": ["The moments are spins alone, and a site's is that within a sphere whose radius is about 0.4 of its atom's shortest bond.", "The values with spin–orbit coupling rest on a further run, with no atom moved and the spins started along c. All the others leave it out.", "Plain r²SCAN's moments in the antiferromagnetic metals that we tested were about right where the measured ones are large, but 1 to 2 μB too high where those are about 2 μB or less. Plain r²SCAN also gives moments, small or large, to many metals that have no magnetic order."], "caution": "Some of these results are doubtful; see the notes after them.", "structure": {"cell": {"a": 5.788, "c": 8.223}, "sites": [["Mn", "1a", 0, 0, 0], ["Au", "1b", 0, 0, 0.5], ["Au", "1d", 0.5, 0.5, 0.5], ["Au", "2e", 0, 0.5, 0.5], ["Au", "2f", 0, 0.5, 0], ["Au", "8r", 0.2511, 0.2511, 0.2417], ["Al", "1c", 0.5, 0.5, 0]], "relaxed_in": "r²SCAN", "starting_structure": "a calculated one from the Alexandria database"}, "values": {"magnetic_order": "antiferromagnetic", "kind_of_order_is_decided_in_this_method": true, "net_moment_μB_per_formula_unit": 0.0, "site_moments_μB": {"Mn": [4.36, -4.36]}, "with_spin_orbit": {"sizes_of_spin_moments_μB": {"Mn": 4.35}}, "without_it_on_the_same_k_points": {"sizes_of_spin_moments_μB": {"Mn": 4.36}}, "list_of_orders": [{"order": "the ground state's order (spins opposed in all of the Mn–Mn pairs at 5.78 Å and all at 8.26 Å)", "energy_meV_per_magnetic_atom": -44}, {"order": "spins opposed in half of the Mn–Mn pairs at 5.78 Å and none at 8.26 Å", "energy_meV_per_magnetic_atom": -29}, {"order": "spins opposed in all of the Mn–Mn pairs at 5.78 Å and none at 8.26 Å", "energy_meV_per_magnetic_atom": -14.3}, {"order": "spins opposed in none of the Mn–Mn pairs at 5.78 Å and all at 8.26 Å", "energy_meV_per_magnetic_atom": -14.1}, {"order": "parallel spins", "energy_meV_per_magnetic_atom": 0}]}, "ground_state": {"method": "r²SCAN", "program": "dft", "energy_above_hull_meV_per_atom": 22}, "notes_on_the_results": {"notes": ["By their coarse meshes of k-points, the list's energies can be several meV off.", "The crystal's relaxation began in space group Amm2 with 16 atoms in the primitive cell, and ended within 0.03 Å of the higher symmetry of space group P4/mmm.", "Spins are opposed in all of the Mn–Mn pairs at 5.79 Å and in none at 8.19 Å. The spins form alternating (111) layers, 3.7 Å apart.", "This is the lowest state found from ten collinear starts. The list's distances and energies, per Mn, are from rougher runs with fewer k-points, on the structure relaxed from parallel spins. With the two compared states relaxed and with the full k-points, this state lies 44 meV per Mn below parallel spins. The list leaves out further states, from +3.9 up."]}}